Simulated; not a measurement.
{"formula": "Y2Au2Ga3", "space_group": "C2/m", "property": "plasma frequency and Fermi velocity", "method": {"name": "r²SCAN", "program": "The DFT code and BoltzTraP2 26.3.1", "known_error": "In our tests on 28 metals, its plasma frequencies missed the measured ones by 13% in the median and were mostly too high, most of all in the magnets Fe and FeSn, at 1.7 and 2.6 times the measured."}, "notes": ["BoltzTraP2 interpolated the bands from 3290 irreducible k-points. The sums over the Fermi surface are at 300 K, without spin–orbit coupling. The plasma frequency is Drude's, unscreened. All electrons are taken to have one mean free path λ, which isn't calculated. Correlations that make electrons heavier are left out."], "structure": {"cell": {"a": 10.517, "b": 4.342, "c": 6.64, "beta": 113.4}, "sites": [["Y", "4i", 0.3522, 0, 0.223], ["Au", "4i", 0.345, 0, 0.7546], ["Ga", "2a", 0, 0, 0], ["Ga", "4i", 0.0949, 0, 0.4268]], "relaxed_in": "r²SCAN", "starting_structure": "a calculated one from the Alexandria database"}, "values": {"plasma_frequency_eV": 4.08, "rms_fermi_velocity_1e5_m_per_s": 6.4, "resistivity_times_mean_free_path_1e-16_ohm_m2": 19.9, "lowest_plasma_frequency_eV": 3.59, "highest_plasma_frequency_eV": 4.61, "resistivity_times_mean_free_path_along_best_axis_1e-16_ohm_m2": 16.0, "resistivity_times_mean_free_path_along_worst_axis_1e-16_ohm_m2": 24.4}, "ground_state": {"method": "r²SCAN", "program": "dft", "energy_above_hull_meV_per_atom": 69, "magnetic_order": "none"}, "notes_on_the_results": {"notes": ["The plasma frequency is 4.61 eV at 5° from the normal to the bc plane, 3.96 along b and 3.59 at 5° from c, with a root mean square of 4.08. On their own k-mesh, these sums have 0.31 states per eV and atom at the Fermi level.", "The resistivity times λ is 16.0 × 10⁻¹⁶ Ω m² at 10° from the normal to the bc plane, 21.1 along b and 24.4 at 10° from c, with a harmonic mean of 19.9."]}, "run_times": {"this_property": ["r²SCAN single point with band energies, 8 runs (7 atoms, 300 k-points): from 10 s (bands at 144 k-points) to 24 s (bands at 1,645 k-points) on 16 vCPUs (Intel Xeon), summing to 2.3 min.", "BoltzTraP2, band interpolation and Boltzmann transport, 3 runs (7 atoms, 5 bands): from 6 s (396 irreducible k-points) to 9 s (1,102 irreducible k-points) on 4 vCPUs (Intel Xeon), summing to 23 s.", "BoltzTraP2, band interpolation and Boltzmann transport (7 atoms, 5 bands, 3,290 irreducible k-points): 30 s on 32 vCPUs (Intel Xeon).", "Together these used 55 vCPU-minutes."]}}